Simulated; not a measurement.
{"formula": "BaLaIn", "space_group": "P4/nmm", "property": "plasma frequency and Fermi velocity", "method": {"name": "r²SCAN", "program": "The DFT code and BoltzTraP2 26.3.1", "known_error": "In our tests on 28 metals, its plasma frequencies missed the measured ones by 13% in the median and were mostly too high, most of all in the magnets Fe and FeSn, at 1.7 and 2.6 times the measured."}, "notes": ["BoltzTraP2 interpolated the bands from 220 irreducible k-points. The sums over the Fermi surface are at 300 K, without spin–orbit coupling. The plasma frequency is Drude's, unscreened. All electrons are taken to have one mean free path λ, which isn't calculated. Correlations that make electrons heavier are left out.", "These are the figures of the magnetic order that is given, and can change much with that order."], "caution": "The crystal's structure or ground state is in some doubt; see the notes after the results.", "structure": {"origin_choice": 2, "cell": {"a": 5.358, "c": 8.618}, "sites": [["Ba", "2c", 0.25, 0.25, 0.3641], ["La", "2a", 0.75, 0.25, 0], ["In", "2c", 0.25, 0.25, 0.7708]], "relaxed_in": "r²SCAN", "starting_structure": "a calculated one from the Alexandria database"}, "values": {"plasma_frequency_eV": 2.1, "rms_fermi_velocity_1e5_m_per_s": 3.75, "resistivity_times_mean_free_path_1e-16_ohm_m2": 45.5, "lowest_plasma_frequency_eV": 1.11, "highest_plasma_frequency_eV": 2.45, "resistivity_times_mean_free_path_along_best_axis_1e-16_ohm_m2": 33.8, "resistivity_times_mean_free_path_along_worst_axis_1e-16_ohm_m2": 149, "spin_polarisation_of_current_percent": 41}, "ground_state": {"method": "r²SCAN", "program": "dft", "energy_above_hull_meV_per_atom": 21, "magnetic_order": "ferromagnetic", "kind_of_order_is_decided_in_this_method": false}, "notes_on_the_results": {"notes": ["The plasma frequency is 2.45 eV in the ab plane and 1.11 along c, with a root mean square of 2.10.", "The resistivity times λ is 33.8 × 10⁻¹⁶ Ω m² in the ab plane and 149 along c, with a harmonic mean of 45.5.", "The mean plasma frequency is 1.76 eV for the majority spin and 1.14 eV for the minority spin, which add in squares. In these sums the two spins have 0.35 and 0.14 states per eV and atom, with root-mean-square velocities of 3.74 and 3.77 × 10⁵ m/s. With one relaxation time, the current's spin polarisation is 41%, in favour of the majority spin.", "The remaining notes are on the crystal's structure and ground state.", "The magnetic order is undecided, since the lowest states are too close to rank with confidence. DFT often gives a metal weak moments that the real one lacks, so this one's may not be real."]}, "run_times": {"this_property": ["r²SCAN single point with band energies, 5 runs (6 atoms, 384 k-points, spin-polarised): from 12 s (bands at 40 k-points) to 34 s (bands at 320 k-points) on 16 vCPUs (AMD EPYC), summing to 2.1 min.", "BoltzTraP2, band interpolation and Boltzmann transport, 3 runs (6 atoms, 14 bands): from 4 s (40 irreducible k-points) to 4 s (220 irreducible k-points) on 4 vCPUs (AMD EPYC), summing to 12 s.", "Together these used 34 vCPU-minutes."]}}